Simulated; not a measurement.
{"formula": "Y2FeRh2Ir2B4", "space_group": "Fmmm", "property": "relaxed structure and formation energy", "method": {"name": "r²SCAN", "program": "dft", "known_error": "On alloys and other crystals with few anions or none in our tests, it missed measured formation enthalpies by 0.05 eV per atom and volumes by 1.5% on average. Its competing phases and elements may have used any of our builds. Put on one zero, their energies agreed within 0.13 meV per atom in nine of ten, but about one magnetic run in fifty ended in another state."}, "notes": ["A learned potential took the relaxation's first steps, and DFT finished it. No distortion of lower symmetry was looked for, except any that an order of spins or orbitals brings, so the crystal may be unstable against one.", "The values with spin–orbit coupling rest on a further run, with no atom moved. All the others leave it out.", "The hull is built from a list of measured and predicted phases of these elements, in the same method. Most of those were relaxed by a learned potential and then loosely by DFT, which in a few left the potential's cell as it was.", "In our tests the cohesive energies of 22 transition metals missed by 0.4 eV per atom on average, and a compound carries its elements' errors in proportion.", "The states at the Fermi level are averaged over about 0.1 eV.", "Our list of phases has no other structure of this formula, so none was compared.", "r²SCAN puts the magnetic metals Cr, Fe and Co too low in energy beside many of their compounds, so one that has been made can seem unstable, most of all where that element is among its competing phases. In our tests, the formation energies of CoSb, Co₂P, Zr₂Co, HfCo₂, FeGe, FeSi and Cr₃Si lay about 0.1 to 0.2 eV per atom above measured ones, but those of Pt's alloys with Cr or Fe (CrPt₃, FePt, FePt₃ and Fe₃Pt) lay about as far below."], "structure": {"cell": {"a": 5.431, "b": 9.349, "c": 11.288}, "sites": [["Y", "8i", 0, 0, 0.3614], ["Fe", "4a", 0, 0, 0], ["Rh", "8f", 0.25, 0.25, 0.25], ["Ir", "8e", 0.25, 0.25, 0], ["B", "16m", 0, 0.1488, 0.1289]], "relaxed_in": "r²SCAN", "before_relaxation": {"source": "a calculated one from the Open Quantum Materials Database", "space_group": "Fmmm", "cell": {"a": 5.457, "b": 9.402, "c": 11.345}, "sites": [["Y", "8i", 0, 0, 0.361], ["Fe", "4a", 0, 0, 0], ["Rh", "8f", 0.25, 0.25, 0.25], ["Ir", "8e", 0.25, 0.25, 0], ["B", "16m", 0, 0.1477, 0.1296]]}}, "values": {"formation_energy_eV_per_atom": -0.691, "energy_above_hull_meV_per_atom": 63, "cohesive_energy_eV_per_atom": 6.4, "band_gap_eV": 0.0, "states_at_fermi_level_per_eV_per_atom": 0.17, "unenhanced_sommerfeld_coefficient_mJ_per_K2_per_mol_of_atoms": 0.4, "density_g_per_cm3": 10.05, "volume_Å3_per_atom": 13.03, "magnetic_order": "none", "formation_energy_with_spin_orbit_eV_per_atom": -0.685, "band_gap_with_spin_orbit_eV": 0.0, "states_at_fermi_level_with_spin_orbit_per_eV_per_atom": 0.17, "dimensions_of_bonding": 3, "is_polar": false, "nearest_neighbours_Å": {"Fe–B": 2.01, "Rh–B": 2.15, "Ir–B": 2.2, "Y–B": 2.97}, "neighbours": {"Y": "6 B (2 at 2.97 and 4 at 3.05 Å), 4 Rh at 2.98 Å, 4 Ir at 3.12 Å, 1 Y at 3.13 Å and 2 Fe at 3.13 Å [2 more B at 3.29 Å]", "Fe": "4 B at 2.01 Å, 4 Ir at 2.70 Å and 4 Y at 3.13 Å", "Rh": "4 B at 2.15 Å, 2 Rh at 2.72 Å, 2 Ir at 2.82 Å and 4 Y at 2.98 Å", "Ir": "4 B at 2.20 Å, 2 Fe at 2.70 Å, 2 Ir at 2.72 Å, 2 Rh at 2.82 Å and 4 Y at 3.12 Å", "B": "1 Fe at 2.01 Å, 2 Rh at 2.15 Å, 2 Ir at 2.20 Å and 3 Y (1 at 2.97 and 2 at 3.05 Å)"}, "shortest_distances_of_other_pairs_Å": {"Fe–Rh": 3.91}, "lowest_mixture_of_other_formulas": [{"formula": "Y2Rh2Ir3B4", "space_group": "Fmmm", "share_of_atoms": 0.653, "formation_energy_eV_per_atom": -0.846, "structure_is_from": "OQMD"}, {"formula": "YRhB2", "space_group": "Pnma", "share_of_atoms": 0.158, "formation_energy_eV_per_atom": -0.776, "structure_is_from": "our own calculations"}, {"formula": "Fe2B", "space_group": "I4/mcm", "share_of_atoms": 0.136, "formation_energy_eV_per_atom": -0.243, "structure_is_from": "the Materials Project"}, {"formula": "Y6Rh5Ir", "space_group": "Cmmm", "share_of_atoms": 0.044, "formation_energy_eV_per_atom": -0.878, "structure_is_from": "Alexandria"}, {"formula": "YRh3B", "space_group": "Pm-3m", "share_of_atoms": 0.009, "formation_energy_eV_per_atom": -0.828, "structure_is_from": "the Materials Project"}], "energy_above_that_mixture_meV_per_atom": 63}, "notes_on_the_results": {"notes": ["The formation energy is relative to hcp Y (ferromagnetic in r²SCAN, unlike the real metal; the moments lower that metal by about 40 meV per Y atom), ferromagnetic bcc Fe, fcc Rh, fcc Ir and α-rhombohedral B.", "No lower state came from starting with parallel or opposed spins."]}, "run_times": {"relaxation_and_ground_state": ["The learned potential PET-OMat, first guess at the structure, which DFT may not use (11 atoms): 9 s on 4 vCPUs (AMD EPYC).", "r²SCAN single point, 10 runs (11 atoms): from 11 s (245 k-points, light settings) to 28 s (256 k-points, spin-polarised, light settings) on 4 vCPUs (AMD EPYC), summing to 3.2 min.", "r²SCAN single point, 8 runs: from 8 s (11 atoms, 9×9×9 k-mesh) to 34 s (22 atoms, 128 k-points, spin-polarised, light settings) on 16 vCPUs (AMD EPYC), summing to 2.4 min.", "r²SCAN relaxation, 5 runs: from 12 s (11 atoms, 256 k-points, 6 steps) to 78 s (22 atoms, 120 k-points, spin-polarised, 12 steps) on 16 vCPUs, summing to 3.5 min.", "r²SCAN single point with band energies (11 atoms, 360 k-points, bands at 251 k-points): 18 s on 16 vCPUs (AMD EPYC).", "r²SCAN single point with density of states (11 atoms, 135 k-points, 1,080-point k-mesh for the density of states): 6 s on 16 vCPUs (AMD EPYC).", "r²SCAN+SOC single point with density of states (11 atoms, 135 k-points, 1,080-point k-mesh for the density of states): 20 s on 16 vCPUs (AMD EPYC).", "Together these used 2.0 vCPU-hours."]}}